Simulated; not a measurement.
{"formula": "ScZr2Ge2", "space_group": "P4/mbm", "property": "orbital make-up of the electronic states", "method": {"name": "r²SCAN, with Löwdin's projections of the states", "program": "our DFT code", "known_error": "In our tests on 61 crystals, our DFT code and VASP agreed within 0.05 eV on a centre and 1 point on a share nine times in ten, but another choice of orbitals often changes a share by 10 to 60% of itself, and typically moves a centre by 0.1 eV, or by 0.3 for an early metal's d and 0.7 for a metal's p."}, "notes": ["Our DFT code projects the states on free atoms' orbitals, made orthogonal by Löwdin's method, and our own script averages over energy, so counts and shares are approximate.", "A shell's centre is the mean energy of the middle 80% of its filled states, over all its element's atoms, and its marks are the means around their 10% and 90% points. Its count includes its share of the bonds, so a formally empty shell has one too.", "Energies are from the Fermi level, and states are counted down to −17 eV. A shell may have gaps between its marks, so its centre is a mean and needn't be a level. Weight in a distant band can pull a mark far out, and the centre too.", "Densities of states are of both spins, and are converged to about 5%, except beside narrow peaks and in dips. Those at the Fermi level are averaged over about 0.1 eV, so beside a steep edge they take in its tail.", "The rest of the states lies in shells that aren't named, such as most elements' outer s, or in no orbital, as between the atoms. Most metals' empty p shells aren't projected on, so their neighbours' counts and shares take in part of that weight.", "The d shell of Sc is wide enough to take in part of the neighbours' states, so its weight in the filled states and at the Fermi level can be too high."], "caution": "The crystal's structure or ground state is in some doubt; see the notes after the results.", "structure": {"cell": {"a": 7.183, "c": 3.795}, "sites": [["Sc", "2a", 0, 0, 0], ["Zr", "4h", 0.1664, 0.6664, 0.5], ["Ge", "4g", 0.3677, 0.8677, 0]], "relaxed_in": "r²SCAN", "starting_structure": "a calculated one from the Alexandria database"}, "values": {"filled_shells": {"Sc 3d": {"electrons_per_atom": 1.8, "centre_eV": -1.39, "lower_mark_eV": -4.9, "upper_mark_eV": -0.2}, "Zr 4d": {"electrons_per_atom": 3.2, "centre_eV": -1.86, "lower_mark_eV": -5.7, "upper_mark_eV": -0.4}, "Ge 4s": {"electrons_per_atom": 1.3, "centre_eV": -8.92, "lower_mark_eV": -10.3, "upper_mark_eV": -6.4}, "Ge 4p": {"electrons_per_atom": 3.1, "centre_eV": -2.86, "lower_mark_eV": -5.1, "upper_mark_eV": -1.2}}, "states_at_the_fermi_level_per_eV_per_atom": 0.54, "mean_states_per_eV_per_atom_in_ranges_from_the_fermi_level": {"−1.5 to 0 eV": 0.7, "−0.3 to 0 eV": 0.65, "0 to 0.3 eV": 0.65, "0 to 1.5 eV": 0.49}, "shares_at_the_fermi_level_percent": {"Zr 4d": 57, "Sc 3d": 30, "Ge 4p": 7, "the rest": 6}, "states_at_the_fermi_level_per_eV_per_atom_of_its_element": {"Sc 3d": 0.8, "Zr 4d": 0.76, "Ge 4s": 0.005, "Ge 4p": 0.094}}, "ground_state": {"method": "r²SCAN", "program": "our DFT code", "energy_above_hull_meV_per_atom": 40, "magnetic_order": "ferromagnetic"}, "notes_on_the_results": {"notes": ["Within 1.5 eV of the Fermi level the density of states, per eV and atom and averaged over about 0.1 eV, is highest (1.08) at −0.80 eV. It stays above half of that from −0.97 to −0.03 eV. Within 1.5 eV of the Fermi level it is lowest (0.25) at +1.10 eV.", "The remaining notes are on the crystal's structure and ground state.", "DFT often gives a metal weak moments that the real one lacks, so this one's may not be real."]}, "run_times": {"this_property": ["Our DFT code, r²SCAN single point with density of states (10 atoms, 225 k-points, 1,377-point k-mesh for the density of states, spin-polarised): 32 s on 16 vCPUs (AMD EPYC)."]}}